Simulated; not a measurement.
{"formula": "Mo4Ir5Zn", "space_group": "P4/mmm", "property": "electric field gradients and quadrupole couplings", "method": {"name": "r²SCAN", "program": "dft", "known_error": "In our tests on 74 crystals, 83 quadrupole couplings of various elements lay typically 10% from the measured ones, and within 25% four times in five, though small ones can be far off."}, "notes": ["Spin–orbit coupling is left out, which can move the gradients at and beside Ir. In our tests it moved some heavy elements' by next to nothing, and Bi's in Bi₂Se₃ by over half."], "caution": "Some of these results are doubtful; see the notes after them.", "values": {"sites": null}, "structure": {"cell": {"a": 2.775, "c": 18.88}, "sites": [["Mo", "2g", 0, 0, 0.1027], ["Mo", "2g", 0, 0, 0.3082], ["Ir", "1c", 0.5, 0.5, 0], ["Ir", "2h", 0.5, 0.5, 0.2039], ["Ir", "2h", 0.5, 0.5, 0.4043], ["Zn", "1b", 0, 0, 0.5]], "relaxed_in": "r²SCAN", "starting_structure": "a calculated one from the Alexandria database"}, "ground_state": {"method": "r²SCAN", "program": "dft", "energy_above_hull_meV_per_atom": 16, "magnetic_order": "none"}, "notes_on_the_results": {"notes": ["The gradients are for atoms at rest. Vzz is the tensor's principal value of largest size, in 10²¹ V/m², and η its asymmetry. C_Q is the size of eQVzz/h, for ¹⁹¹Ir, which has spin 3/2 and Q = +816 mb (Stone, IAEA, INDC(NDS)-0833, 2021). A site's number counts its element's sites in the structure's order. None is given as a value, since a gradient at Ir didn't settle.", "The gradient at Ir1 didn't settle, since its Vzz of about +1.20 changes by 0.34 on a coarser mesh of k-points.", "At Ir2, Vzz = +1.51 along c and η = 0, so ¹⁹¹Ir has C_Q = 29.8 MHz and its NQR line at 14.9 MHz. A coarser mesh of k-points changes it by 9%.", "At Ir3, Vzz = +18.3 along c and η = 0, so ¹⁹¹Ir has C_Q = 361 MHz and its NQR line at 180 MHz.", "By Löwdin's projections, Ir2's d orbitals hold 7.86 electrons, and dxy + dx²−y² − (dxz + dyz)/2 − dz² is +0.01, with z along the axis of Vzz; Ir3's d orbitals hold 8.08 electrons, and dxy + dx²−y² − (dxz + dyz)/2 − dz² is −0.03, with z along the axis of Vzz. These counts move charge from anions to cations, so they compare only between sites with like neighbours, and to about 0.03 electron. A positive imbalance makes Vzz more positive, but uneven p orbitals, which aren't counted, often outweigh it.", "Vzz at other sites: Mo1 +1.88, Mo2 +1.02, Zn −0.22.", "At another element's site that isn't called unsure, a coarser mesh of k-points may change the gradient by up to a quarter, or by 0.04 × 10²¹ V/m² where it is small."]}, "run_times": {"this_property": ["r²SCAN single point with electric field gradients (10 atoms, 2,646 k-points, 800 eV cutoff): 79 s on 16 vCPUs (AMD EPYC).", "r²SCAN single point with electric field gradients (10 atoms, 1,296 k-points, 800 eV cutoff): 3.4 min on 4 vCPUs (AMD EPYC).", "r²SCAN single point (10 atoms, 676 k-points): 34 s on 4 vCPUs (AMD EPYC).", "Together these used 37 vCPU-minutes."]}}